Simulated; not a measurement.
{"formula": "BaCa3S4", "space_group": "P4/mmm", "property": "effective masses", "method": {"name": "r²SCAN+rVV10 without spin–orbit coupling or phonons, as the bare bands' conductivity masses, averaged over each edge's carriers at 300 K", "program": "The DFT code and BoltzTraP2 26.3.1", "known_error": "In our tests against HSE06 with spin–orbit coupling, r²SCAN's mean masses were 8% off for the electrons of 12 semiconductors and 13% off for the holes of nine, which were mostly too light."}, "notes": ["A carrier's mass is the harmonic mean over directions.", "The distance to the next band is the least at one k-point, among the states within 0.1 eV of the edge.", "Spin–orbit coupling splits a degenerate valence top, and can make the holes' density-of-states mass lighter.", "The remaining notes are on the crystal's structure and ground state.", "The gap in r²SCAN+rVV10 is typically 20 to 30% too narrow, by our tests."], "caution": "Some of these results are doubtful; see the notes after them.", "values": {"electron_mass_mₑ": 0.46, "electron_masses_by_direction_mₑ": {"in the ab plane": 0.33, "along c": 1.8}, "electron_density_of_states_mass_mₑ": 0.64, "effective_density_of_conduction_states_at_300_K_per_cm3": 1.3e+19, "conduction_bottom_at": "Γ", "distance_to_the_next_conduction_band_eV": 0.0, "hole_mass_mₑ": 0.78, "hole_masses_by_direction_mₑ": {"in the ab plane": 0.53, "along c": 9.9}, "hole_density_of_states_mass_mₑ": 3.1, "effective_density_of_valence_states_at_300_K_per_cm3": 1.4e+20, "valence_top_at": "M", "distance_to_the_next_valence_band_eV": 0.0}, "structure": {"cell": {"a": 4.19, "c": 11.715}, "sites": [["Ba", "1a", 0, 0, 0], ["Ca", "1b", 0, 0, 0.5], ["Ca", "2h", 0.5, 0.5, 0.2598], ["S", "1c", 0.5, 0.5, 0], ["S", "1d", 0.5, 0.5, 0.5], ["S", "2g", 0, 0, 0.2634]], "relaxed_in": "r²SCAN+rVV10", "starting_structure": "a calculated one from the Open Quantum Materials Database"}, "ground_state": {"method": "r²SCAN+rVV10", "program": "dft", "energy_above_hull_meV_per_atom": 92, "magnetic_order": "none"}, "notes_on_the_results": {"notes": ["Two bands meet at the valence top, to within 5 meV.", "HSE06 puts the valence top at Γ, so the holes' masses may differ from these."]}, "run_times": {"this_property": ["r²SCAN+rVV10 single point with band energies, 2 runs (8 atoms, 50 k-points): 7 s (bands at 1 k-point) and 12 s (bands at 40 k-points) on 4 vCPUs (Intel Xeon).", "r²SCAN+rVV10 single point with band energies, 5 runs (8 atoms, 50 k-points): from 6 s (bands at 244 k-points) to 13 s (bands at 320 k-points) on 16 vCPUs, summing to 47 s.", "BoltzTraP2, band interpolation and Boltzmann transport (8 atoms, 7 bands, 658 irreducible k-points): 13 s on 4 vCPUs (AMD EPYC).", "Together these used 15 vCPU-minutes."]}}